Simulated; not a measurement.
{"formula": "Li2TiGeO5", "space_group": "P4/nmm", "property": "permittivity and refractive index", "units": {}, "notes": ["The starting structure is a calculated one from the Materials Project, with 18 atoms in the primitive cell.", "A method without structure_from relaxed the crystal itself. Its time sums all of its runs on this crystal, with any search of magnetic orders. A method with structure_from starts from that ground state, whose runs its time leaves out, and so does one with relaxed_again_from, which then relaxes the crystal by its own method. Runs on elements and free atoms, which many crystals share, are mostly left out too. Machines differ, so like runs' times can differ severalfold. K-points are counted before symmetry."], "notes_on_several_methods": [{"methods": ["B3LYP", "HSE06 in our DFT code, on the structure from HSE06", "HSE06+D3", "HSEsol", "PBE0", "r²SCAN0", "r²SCANh"], "note": "The force constants come from a coarser k-mesh than usual, and are corrected by the change that r²SCAN shows between the two."}], "caution": "Some of these results are doubtful; see the notes after them.", "calculated": {"the local density approximation": [{"method": "LDA", "program": "our DFT code", "structure_from": "LDA", "calculation": "the dielectric response", "qualified_as": {"refractive index": "of the electrons alone, at long wavelengths", "birefringence": "of the electrons alone, at long wavelengths; in size"}, "caution": "Some of these results are doubtful; see the notes after them.", "values": {"electronic permittivity": 3.85, "refractive index": 1.96, "birefringence": 0.068}, "details": {"electronic permittivity": "a mean over directions, with 3.93 along a and 3.67 along c of the calculated P4/nmm cell", "refractive index": "a mean over directions, with 1.98 along a and 1.92 along c of the calculated P4/nmm cell"}, "vCPU_hours": 0.084, "longest_run": "Our DFT code, LDA DFPT Γ-point phonons, permittivity and Born charges with their ground state (18 atoms, 48 k-points, further k-points of its own for the field's response): 19 s on 16 vCPUs (Intel Xeon)", "notes_on_the_results": {"notes": ["A vibration at Γ is imaginary, at 72i cm⁻¹, so in LDA the crystal would distort, unless zero-point motion or heat holds it."]}}], "GGAs": [{"method": "BLYP", "program": "our DFT code", "structure_from": "BLYP", "calculation": "the dielectric response", "qualified_as": {"refractive index": "of the electrons alone, at long wavelengths", "birefringence": "of the electrons alone, at long wavelengths; in size"}, "caution": "Some of these results are doubtful; see the notes after them.", "values": {"electronic permittivity": 3.64, "refractive index": 1.91, "birefringence": 0.118}, "details": {"electronic permittivity": "a mean over directions, with 3.79 along a and 3.34 along c of the calculated P4/nmm cell", "refractive index": "a mean over directions, with 1.95 along a and 1.83 along c of the calculated P4/nmm cell"}, "vCPU_hours": 0.098, "longest_run": "Our DFT code, BLYP DFPT Γ-point phonons, permittivity and Born charges with their ground state (18 atoms, 48 k-points, further k-points of its own for the field's response): 22 s on 16 vCPUs (AMD EPYC)", "notes_on_the_results": {"notes": ["A vibration at Γ is imaginary, at 73i cm⁻¹, so in BLYP the crystal would distort, unless zero-point motion or heat holds it."]}}, {"method": "PBE", "program": "our DFT code", "structure_from": "PBE", "calculation": "the dielectric response", "qualified_as": {"refractive index": "of the electrons alone, at long wavelengths", "birefringence": "of the electrons alone, at long wavelengths; in size"}, "caution": "Some of these results are doubtful; see the notes after them.", "values": {"electronic permittivity": 3.69, "refractive index": 1.92, "birefringence": 0.109}, "details": {"electronic permittivity": "a mean over directions, with 3.82 along a and 3.41 along c of the calculated P4/nmm cell", "refractive index": "a mean over directions, with 1.96 along a and 1.85 along c of the calculated P4/nmm cell"}, "vCPU_hours": 0.4, "longest_run": "Our DFT code, PBE DFPT Γ-point phonons, permittivity and Born charges with their ground state (18 atoms, 48 k-points): 91 s on 16 vCPUs (AMD EPYC)", "notes_on_the_results": {"notes": ["A vibration at Γ is imaginary, at 70i cm⁻¹, so in PBE the crystal would distort, unless zero-point motion or heat holds it."]}}, {"method": "PBEsol", "program": "our DFT code", "structure_from": "PBEsol", "calculation": "the dielectric response", "qualified_as": {"refractive index": "of the electrons alone, at long wavelengths", "birefringence": "of the electrons alone, at long wavelengths; in size"}, "caution": "Some of these results are doubtful; see the notes after them.", "values": {"electronic permittivity": 3.77, "refractive index": 1.94, "birefringence": 0.0905}, "details": {"electronic permittivity": "a mean over directions, with 3.88 along a and 3.54 along c of the calculated P4/nmm cell", "refractive index": "a mean over directions, with 1.97 along a and 1.88 along c of the calculated P4/nmm cell"}, "vCPU_hours": 0.19, "longest_run": "Our DFT code, PBEsol DFPT Γ-point phonons, permittivity and Born charges with their ground state (18 atoms, 48 k-points, further k-points of its own for the field's response): 42 s on 16 vCPUs (Intel Xeon)", "notes_on_the_results": {"notes": ["A vibration at Γ is imaginary, at 65i cm⁻¹, so in PBEsol the crystal would distort, unless zero-point motion or heat holds it."]}}, {"method": "PBEsol", "program": "our DFT code", "structure_from": "r²SCAN", "calculation": "the electrons' response", "qualified_as": {"electronic permittivity": "on the structure from r²SCAN", "refractive index": "on the structure from r²SCAN, of the electrons alone, at long wavelengths", "birefringence": "on the structure from r²SCAN, of the electrons alone, at long wavelengths; in size"}, "values": {"electronic permittivity": 3.75, "refractive index": 1.94, "birefringence": 0.0913}, "details": {"electronic permittivity": "a mean over directions, with 3.87 along a and 3.52 along c of the calculated P4/nmm cell", "refractive index": "a mean over directions, with 1.97 along a and 1.88 along c of the calculated P4/nmm cell"}, "vCPU_hours": 0.029, "longest_run": "Our DFT code, PBEsol DFPT permittivity and Born charges with their ground state (18 atoms, 48 k-points, further k-points of its own for the field's response): 16 s on 4 vCPUs (Intel Xeon)"}, {"method": "revPBE", "program": "our DFT code", "structure_from": "revPBE", "calculation": "the dielectric response", "qualified_as": {"refractive index": "of the electrons alone, at long wavelengths", "birefringence": "of the electrons alone, at long wavelengths; in size"}, "caution": "Some of these results are doubtful; see the notes after them.", "values": {"electronic permittivity": 3.61, "refractive index": 1.9, "birefringence": 0.125}, "details": {"electronic permittivity": "a mean over directions, with 3.77 along a and 3.3 along c of the calculated P4/nmm cell", "refractive index": "a mean over directions, with 1.94 along a and 1.82 along c of the calculated P4/nmm cell"}, "vCPU_hours": 0.044, "longest_run": "Our DFT code, revPBE DFPT Γ-point phonons, permittivity and Born charges with their ground state (18 atoms, 48 k-points, further k-points of its own for the field's response): 10 s on 16 vCPUs (AMD EPYC)", "notes_on_the_results": {"notes": ["A vibration at Γ is imaginary, at 66i cm⁻¹, so in revPBE the crystal would distort, unless zero-point motion or heat holds it."]}}, {"method": "RPBE", "program": "our DFT code", "structure_from": "RPBE", "calculation": "the dielectric response", "qualified_as": {"refractive index": "of the electrons alone, at long wavelengths", "birefringence": "of the electrons alone, at long wavelengths; in size"}, "caution": "Some of these results are doubtful; see the notes after them.", "values": {"electronic permittivity": 3.6, "refractive index": 1.9, "birefringence": 0.128}, "details": {"electronic permittivity": "a mean over directions, with 3.76 along a and 3.28 along c of the calculated P4/nmm cell", "refractive index": "a mean over directions, with 1.94 along a and 1.81 along c of the calculated P4/nmm cell"}, "vCPU_hours": 0.1, "longest_run": "Our DFT code, RPBE DFPT Γ-point phonons, permittivity and Born charges with their ground state (18 atoms, 48 k-points, further k-points of its own for the field's response): 23 s on 16 vCPUs (Intel Xeon)", "notes_on_the_results": {"notes": ["A vibration at Γ is imaginary, at 71i cm⁻¹, so in RPBE the crystal would distort, unless zero-point motion or heat holds it."]}}], "GGAs with dispersion forces": [{"method": "PBE+D3", "program": "our DFT code", "structure_from": "PBE+D3", "calculation": "the dielectric response", "qualified_as": {"refractive index": "of the electrons alone, at long wavelengths", "birefringence": "of the electrons alone, at long wavelengths; in size"}, "caution": "Some of these results are doubtful; see the notes after them.", "values": {"electronic permittivity": 3.75, "refractive index": 1.94, "birefringence": 0.092}, "details": {"electronic permittivity": "a mean over directions, with 3.86 along a and 3.51 along c of the calculated P4/nmm cell", "refractive index": "a mean over directions, with 1.97 along a and 1.87 along c of the calculated P4/nmm cell"}, "vCPU_hours": 0.36, "longest_run": "Our DFT code, PBE+D3 DFPT Γ-point phonons, permittivity and Born charges with their ground state (18 atoms, 48 k-points, 96-point k-mesh for the field's response in a reduced basis): 81 s on 16 vCPUs (Intel Xeon)", "notes_on_the_results": {"notes": ["A vibration at Γ is imaginary, at 58i cm⁻¹, so in PBE+D3 the crystal would distort, unless zero-point motion or heat holds it."]}}, {"method": "revPBE+D3", "program": "our DFT code", "structure_from": "revPBE+D3", "calculation": "the dielectric response", "qualified_as": {"refractive index": "of the electrons alone, at long wavelengths", "birefringence": "of the electrons alone, at long wavelengths; in size"}, "caution": "Some of these results are doubtful; see the notes after them.", "values": {"electronic permittivity": 3.72, "refractive index": 1.93, "birefringence": 0.0913}, "details": {"electronic permittivity": "a mean over directions, with 3.84 along a and 3.49 along c of the calculated P4/nmm cell", "refractive index": "a mean over directions, with 1.96 along a and 1.87 along c of the calculated P4/nmm cell"}, "vCPU_hours": 0.049, "longest_run": "Our DFT code, revPBE+D3 DFPT Γ-point phonons, permittivity and Born charges with their ground state (18 atoms, 48 k-points, further k-points of its own for the field's response): 11 s on 16 vCPUs (AMD EPYC)", "notes_on_the_results": {"notes": ["The static permittivity is too unsure to count as a result. A polar vibration, at 38i cm⁻¹, is too near zero to tell whether the crystal would distort, since for such a vibration a real frequency under 43 cm⁻¹ can't be told from an imaginary one."]}}], "meta-GGAs": [{"method": "r²SCAN", "program": "our DFT code", "structure_from": "r²SCAN", "calculation": "the dielectric response", "qualified_as": {"refractive index": "of the electrons alone, at long wavelengths", "birefringence": "of the electrons alone, at long wavelengths; in size"}, "caution": "Some of these results are doubtful; see the notes after them.", "values": {"electronic permittivity": 3.49, "refractive index": 1.87, "birefringence": 0.0827}, "details": {"electronic permittivity": "a mean over directions, with 3.6 along a and 3.29 along c of the calculated P4/nmm cell", "refractive index": "a mean over directions, with 1.9 along a and 1.81 along c of the calculated P4/nmm cell"}, "vCPU_hours": 1.2, "longest_run": "Our DFT code, r²SCAN DFPT Γ-point phonons, permittivity and Born charges with their ground state (18 atoms, 48 k-points): 4.6 min on 16 vCPUs (Intel Xeon)", "notes_on_the_results": {"notes": ["A vibration at Γ is imaginary, at 65i cm⁻¹, so in r²SCAN the crystal would distort, unless zero-point motion or heat holds it."]}}, {"method": "r²SCAN", "program": "VASP 6.6.1", "structure_from": "r²SCAN", "calculation": "the dielectric response", "qualified_as": {"refractive index": "of the electrons alone, at long wavelengths", "birefringence": "of the electrons alone, at long wavelengths; in size"}, "notes": ["VASP calculated the response to a field from finite fields, and the vibrations at Γ from displacements in r²SCAN, for the crystal as our DFT code relaxed it."], "caution": "Some of these results are doubtful; see the notes after them.", "values": {"electronic permittivity": 3.49, "refractive index": 1.87, "birefringence": 0.0806}, "details": {"electronic permittivity": "a mean over directions, with 3.59 along a and 3.29 along c of the calculated P4/nmm cell", "refractive index": "a mean over directions, with 1.89 along a and 1.81 along c of the calculated P4/nmm cell"}, "notes_on_the_results": {"notes": ["A vibration at Γ is imaginary, at 80i cm⁻¹, so in r²SCAN the crystal would distort, unless zero-point motion or heat holds it."]}}, {"method": "r²SCAN", "program": "our DFT code", "structure_from": "r²SCAN+rVV10", "calculation": "the dielectric response", "qualified_as": {"refractive index": "of the electrons alone, at long wavelengths", "birefringence": "of the electrons alone, at long wavelengths; in size"}, "values": {"electronic permittivity": 3.52, "refractive index": 1.88, "birefringence": 0.0767}, "details": {"electronic permittivity": "a mean over directions, with 3.62 along a and 3.33 along c of the calculated P4/nmm cell", "refractive index": "a mean over directions, with 1.9 along a and 1.82 along c of the calculated P4/nmm cell"}, "vCPU_hours": 0.2, "longest_run": "Our DFT code, r²SCAN+rVV10 finite-difference Γ-point phonons with their ground state (18 atoms, 48 k-points): 38 s on 16 vCPUs (Intel Xeon)", "notes_on_the_results": {"notes": ["A vibration at Γ is imaginary, at 59i cm⁻¹, so in r²SCAN+rVV10 the crystal would distort, unless zero-point motion or heat holds it."]}}, {"method": "r²SCAN", "program": "our DFT code", "structure_from": "r²SCAN+D4", "calculation": "the dielectric response", "qualified_as": {"refractive index": "of the electrons alone, at long wavelengths", "birefringence": "of the electrons alone, at long wavelengths; in size"}, "caution": "Some of these results are doubtful; see the notes after them.", "values": {"electronic permittivity": 3.51, "refractive index": 1.87, "birefringence": 0.0789}, "details": {"electronic permittivity": "a mean over directions, with 3.61 along a and 3.31 along c of the calculated P4/nmm cell", "refractive index": "a mean over directions, with 1.9 along a and 1.82 along c of the calculated P4/nmm cell"}, "vCPU_hours": 0.34, "longest_run": "Our DFT code, r²SCAN+D4 finite-difference Γ-point phonons with their ground state (18 atoms, 48 k-points): 71 s on 16 vCPUs (Intel Xeon)", "notes_on_the_results": {"notes": ["A vibration at Γ is imaginary, at 55i cm⁻¹, so in r²SCAN+D4 the crystal would distort, unless zero-point motion or heat holds it."]}}, {"method": "r²SCAN", "program": "our DFT code", "structure_from": "r²SCAN", "calculation": "the electrons' response", "qualified_as": {"electronic permittivity": "on the structure from r²SCAN", "refractive index": "on the structure from r²SCAN, of the electrons alone, at long wavelengths", "birefringence": "on the structure from r²SCAN, of the electrons alone, at long wavelengths; in size"}, "values": {"electronic permittivity": 3.5, "refractive index": 1.87, "birefringence": 0.0822}, "details": {"electronic permittivity": "a mean over directions, with 3.6 along a and 3.29 along c of the calculated P4/nmm cell", "refractive index": "a mean over directions, with 1.9 along a and 1.81 along c of the calculated P4/nmm cell"}, "vCPU_hours": 0.041, "longest_run": "Our DFT code, r²SCAN DFPT permittivity and Born charges with their ground state (18 atoms, 48 k-points, further k-points of its own for the field's response): 8 s on 16 vCPUs (AMD EPYC)"}, {"method": "r²SCAN with independent particles and r²SCAN's gap", "program": "our DFT code", "structure_from": "r²SCAN", "calculation": "an absorption spectrum", "qualified_as": {"electronic permittivity": "a mean over directions"}, "values": {"electronic permittivity": 3.73}, "vCPU_hours": 0.28, "longest_run": "Our DFT code, r²SCAN single point with independent-particle optics (18 atoms, 90 k-points, 56 empty bands): 3.8 min on 4 vCPUs (Intel Xeon)", "time_is_shared_with": ["r²SCAN with independent particles and r²SCAN's gap, at 589 nm", "r²SCAN with independent particles and r²SCAN's gap, at long wavelengths"]}, {"method": "r²SCAN with independent particles and r²SCAN's gap, at 589 nm", "program": "our DFT code", "structure_from": "r²SCAN", "calculation": "an absorption spectrum", "qualified_as": {"refractive index": "a mean over directions", "birefringence": "in size"}, "values": {"refractive index": 1.98, "birefringence": 0.0979}, "vCPU_hours": 0.28, "longest_run": "Our DFT code, r²SCAN single point with independent-particle optics (18 atoms, 90 k-points, 56 empty bands): 3.8 min on 4 vCPUs (Intel Xeon)", "time_is_shared_with": ["r²SCAN with independent particles and r²SCAN's gap", "r²SCAN with independent particles and r²SCAN's gap, at long wavelengths"]}, {"method": "r²SCAN with independent particles and r²SCAN's gap, at long wavelengths", "program": "our DFT code", "structure_from": "r²SCAN", "calculation": "an absorption spectrum", "qualified_as": {"refractive index": "a mean over directions", "birefringence": "in size"}, "values": {"refractive index": 1.93, "birefringence": 0.0928}, "vCPU_hours": 0.28, "longest_run": "Our DFT code, r²SCAN single point with independent-particle optics (18 atoms, 90 k-points, 56 empty bands): 3.8 min on 4 vCPUs (Intel Xeon)", "time_is_shared_with": ["r²SCAN with independent particles and r²SCAN's gap", "r²SCAN with independent particles and r²SCAN's gap, at 589 nm"]}, {"method": "r²SCAN+D3", "program": "our DFT code", "structure_from": "r²SCAN+D3", "calculation": "the dielectric response", "qualified_as": {"refractive index": "of the electrons alone, at long wavelengths", "birefringence": "of the electrons alone, at long wavelengths; in size"}, "caution": "Some of these results are doubtful; see the notes after them.", "values": {"electronic permittivity": 3.52, "refractive index": 1.88, "birefringence": 0.0758}, "details": {"electronic permittivity": "a mean over directions, with 3.62 along a and 3.33 along c of the calculated P4/nmm cell", "refractive index": "a mean over directions, with 1.9 along a and 1.83 along c of the calculated P4/nmm cell"}, "vCPU_hours": 0.59, "longest_run": "Our DFT code, r²SCAN+D3 DFPT Γ-point phonons, permittivity and Born charges with their ground state (18 atoms, 48 k-points, 96-point k-mesh for the field's response in a reduced basis): 2.2 min on 16 vCPUs (AMD EPYC)", "notes_on_the_results": {"notes": ["A vibration at Γ is imaginary, at 61i cm⁻¹, so in r²SCAN+D3 the crystal would distort, unless zero-point motion or heat holds it."]}}], "hybrid functionals": [{"method": "B3LYP", "program": "our DFT code", "structure_from": "B3LYP", "calculation": "the dielectric response", "qualified_as": {"refractive index": "of the electrons alone, at long wavelengths", "birefringence": "of the electrons alone, at long wavelengths; in size"}, "caution": "Some of these results are doubtful; see the notes after them.", "values": {"electronic permittivity": 3.29, "refractive index": 1.81, "birefringence": 0.0728}, "details": {"electronic permittivity": "a mean over directions, with 3.38 along a and 3.12 along c of the calculated P4/nmm cell", "refractive index": "a mean over directions, with 1.84 along a and 1.77 along c of the calculated P4/nmm cell"}, "vCPU_hours": 3.2, "longest_run": "Our DFT code, B3LYP DFPT Γ-point phonons with their ground state (18 atoms, 16 k-points): 9.4 min on 16 vCPUs (Intel Xeon)", "notes_on_the_results": {"notes": ["A vibration at Γ is imaginary, at 70i cm⁻¹, so in B3LYP the crystal would distort, unless zero-point motion or heat holds it."]}}, {"method": "HSE06", "program": "our DFT code", "structure_from": "HSE06", "calculation": "the dielectric response", "qualified_as": {"refractive index": "of the electrons alone, at long wavelengths", "birefringence": "of the electrons alone, at long wavelengths; in size"}, "caution": "Some of these results are doubtful; see the notes after them.", "values": {"electronic permittivity": 3.28, "refractive index": 1.81, "birefringence": 0.0611}, "details": {"electronic permittivity": "a mean over directions, with 3.35 along a and 3.13 along c of the calculated P4/nmm cell", "refractive index": "a mean over directions, with 1.83 along a and 1.77 along c of the calculated P4/nmm cell"}, "vCPU_hours": 2.2, "longest_run": "Our DFT code, HSE06 DFPT Γ-point phonons with their ground state (18 atoms, 36 k-points): 5.7 min on 16 vCPUs (AMD EPYC)", "notes_on_the_results": {"notes": ["A vibration at Γ is imaginary, at 68i cm⁻¹, so in HSE06 the crystal would distort, unless zero-point motion or heat holds it."]}}, {"method": "HSE06", "program": "our DFT code", "structure_from": "r²SCAN", "calculation": "the electrons' response", "qualified_as": {"electronic permittivity": "on the structure from r²SCAN", "refractive index": "on the structure from r²SCAN, of the electrons alone, at long wavelengths", "birefringence": "on the structure from r²SCAN, of the electrons alone, at long wavelengths; in size"}, "values": {"electronic permittivity": 3.31, "refractive index": 1.82, "birefringence": 0.0564}, "details": {"electronic permittivity": "a mean over directions, with 3.38 along a and 3.18 along c of the calculated P4/nmm cell", "refractive index": "a mean over directions, with 1.84 along a and 1.78 along c of the calculated P4/nmm cell"}, "vCPU_hours": 0.42, "longest_run": "Our DFT code, HSE06 DFPT permittivity and Born charges with their ground state (18 atoms, 16 k-points): 82 s on 16 vCPUs (Intel Xeon)"}, {"method": "HSE06+D3", "program": "our DFT code", "structure_from": "HSE06+D3", "calculation": "the dielectric response", "qualified_as": {"refractive index": "of the electrons alone, at long wavelengths", "birefringence": "of the electrons alone, at long wavelengths; in size"}, "caution": "Some of these results are doubtful; see the notes after them.", "values": {"electronic permittivity": 3.34, "refractive index": 1.83, "birefringence": 0.0474}, "details": {"electronic permittivity": "a mean over directions, with 3.39 along a and 3.22 along c of the calculated P4/nmm cell", "refractive index": "a mean over directions, with 1.84 along a and 1.79 along c of the calculated P4/nmm cell"}, "vCPU_hours": 2.1, "longest_run": "Our DFT code, r²SCAN DFPT Γ-point phonons with their ground state (18 atoms, 36 k-points): 2.7 min on 16 vCPUs (Intel Xeon)", "notes_on_the_results": {"notes": ["A vibration at Γ is imaginary, at 60i cm⁻¹, so in HSE06+D3 the crystal would distort, unless zero-point motion or heat holds it."]}}, {"method": "HSEsol", "program": "our DFT code", "structure_from": "HSEsol", "calculation": "the dielectric response", "qualified_as": {"refractive index": "of the electrons alone, at long wavelengths", "birefringence": "of the electrons alone, at long wavelengths; in size"}, "caution": "Some of these results are doubtful; see the notes after them.", "values": {"electronic permittivity": 3.33, "refractive index": 1.83, "birefringence": 0.0521}, "details": {"electronic permittivity": "a mean over directions, with 3.4 along a and 3.21 along c of the calculated P4/nmm cell", "refractive index": "a mean over directions, with 1.84 along a and 1.79 along c of the calculated P4/nmm cell"}, "vCPU_hours": 2.8, "longest_run": "Our DFT code, HSEsol DFPT Γ-point phonons with their ground state (18 atoms, 36 k-points): 6.6 min on 16 vCPUs (AMD EPYC)", "notes_on_the_results": {"notes": ["A vibration at Γ is imaginary, at 65i cm⁻¹, so in HSEsol the crystal would distort, unless zero-point motion or heat holds it."]}}, {"method": "PBE0", "program": "our DFT code", "structure_from": "PBE0", "calculation": "the dielectric response", "qualified_as": {"refractive index": "of the electrons alone, at long wavelengths", "birefringence": "of the electrons alone, at long wavelengths; in size"}, "caution": "Some of these results are doubtful; see the notes after them.", "values": {"electronic permittivity": 3.27, "refractive index": 1.81, "birefringence": 0.0601}, "details": {"electronic permittivity": "a mean over directions, with 3.35 along a and 3.13 along c of the calculated P4/nmm cell", "refractive index": "a mean over directions, with 1.83 along a and 1.77 along c of the calculated P4/nmm cell"}, "vCPU_hours": 3.4, "longest_run": "Our DFT code, PBE0 DFPT Γ-point phonons with their ground state (18 atoms, 36 k-points): 11 min on 16 vCPUs (AMD EPYC)", "notes_on_the_results": {"notes": ["A vibration at Γ is imaginary, at 66i cm⁻¹, so in PBE0 the crystal would distort, unless zero-point motion or heat holds it."]}}, {"method": "r²SCAN with independent particles and HSE06's gap", "program": "our DFT code", "structure_from": "r²SCAN", "calculation": "an absorption spectrum", "qualified_as": {"electronic permittivity": "a mean over directions"}, "values": {"electronic permittivity": 3.35}, "vCPU_hours": 0.37, "longest_run": "Our DFT code, r²SCAN single point with independent-particle optics (18 atoms, 90 k-points, 56 empty bands): 1.8 min on 4 vCPUs (AMD EPYC)", "time_is_shared_with": ["r²SCAN with independent particles and HSE06's gap, at 589 nm", "r²SCAN with independent particles and HSE06's gap, at long wavelengths"]}, {"method": "r²SCAN with independent particles and HSE06's gap, at 589 nm", "program": "our DFT code", "structure_from": "r²SCAN", "calculation": "an absorption spectrum", "qualified_as": {"refractive index": "a mean over directions", "birefringence": "in size"}, "values": {"refractive index": 1.86, "birefringence": 0.0843}, "vCPU_hours": 0.37, "longest_run": "Our DFT code, r²SCAN single point with independent-particle optics (18 atoms, 90 k-points, 56 empty bands): 1.8 min on 4 vCPUs (AMD EPYC)", "time_is_shared_with": ["r²SCAN with independent particles and HSE06's gap", "r²SCAN with independent particles and HSE06's gap, at long wavelengths"]}, {"method": "r²SCAN with independent particles and HSE06's gap, at long wavelengths", "program": "our DFT code", "structure_from": "r²SCAN", "calculation": "an absorption spectrum", "qualified_as": {"refractive index": "a mean over directions", "birefringence": "in size"}, "values": {"refractive index": 1.83, "birefringence": 0.0806}, "vCPU_hours": 0.37, "longest_run": "Our DFT code, r²SCAN single point with independent-particle optics (18 atoms, 90 k-points, 56 empty bands): 1.8 min on 4 vCPUs (AMD EPYC)", "time_is_shared_with": ["r²SCAN with independent particles and HSE06's gap", "r²SCAN with independent particles and HSE06's gap, at 589 nm"]}, {"method": "r²SCAN0", "program": "our DFT code", "structure_from": "r²SCAN0", "calculation": "the dielectric response", "qualified_as": {"refractive index": "of the electrons alone, at long wavelengths", "birefringence": "of the electrons alone, at long wavelengths; in size"}, "caution": "Some of these results are doubtful; see the notes after them.", "values": {"electronic permittivity": 3.19, "refractive index": 1.79, "birefringence": 0.049}, "details": {"electronic permittivity": "a mean over directions, with 3.25 along a and 3.08 along c of the calculated P4/nmm cell", "refractive index": "a mean over directions, with 1.8 along a and 1.75 along c of the calculated P4/nmm cell"}, "vCPU_hours": 7.4, "longest_run": "Our DFT code, r²SCAN0 DFPT Γ-point phonons with their ground state (18 atoms, 36 k-points): 24 min on 16 vCPUs (Intel Xeon)", "notes_on_the_results": {"notes": ["A vibration at Γ is imaginary, at 63i cm⁻¹, so in r²SCAN0 the crystal would distort, unless zero-point motion or heat holds it."]}}, {"method": "r²SCANh", "program": "our DFT code", "structure_from": "r²SCANh", "calculation": "the dielectric response", "qualified_as": {"refractive index": "of the electrons alone, at long wavelengths", "birefringence": "of the electrons alone, at long wavelengths; in size"}, "caution": "Some of these results are doubtful; see the notes after them.", "values": {"electronic permittivity": 3.35, "refractive index": 1.83, "birefringence": 0.0676}, "details": {"electronic permittivity": "a mean over directions, with 3.43 along a and 3.18 along c of the calculated P4/nmm cell", "refractive index": "a mean over directions, with 1.85 along a and 1.78 along c of the calculated P4/nmm cell"}, "vCPU_hours": 5.4, "longest_run": "Our DFT code, r²SCANh DFPT Γ-point phonons with their ground state (18 atoms, 36 k-points): 12 min on 16 vCPUs (AMD EPYC)", "notes_on_the_results": {"notes": ["A vibration at Γ is imaginary, at 64i cm⁻¹, so in r²SCANh the crystal would distort, unless zero-point motion or heat holds it."]}}], "GW and the Bethe–Salpeter equation": [{"method": "r²SCAN with independent particles and G₀W₀'s gap", "program": "our DFT code", "structure_from": "r²SCAN", "calculation": "an absorption spectrum", "qualified_as": {"electronic permittivity": "a mean over directions"}, "values": {"electronic permittivity": 3.2}, "vCPU_hours": 1.0, "longest_run": "Our DFT code, r²SCAN single point with independent-particle optics (18 atoms, 90 k-points, 56 empty bands, k·p interpolation between the k-points): 9.4 min on 4 vCPUs (Intel Xeon)", "time_is_shared_with": ["r²SCAN with independent particles and G₀W₀'s gap, at 589 nm", "r²SCAN with independent particles and G₀W₀'s gap, at long wavelengths"], "notes_on_the_results": {"notes": ["The compact d levels of Ti converge very slowly with the basis in GW, so where they form a band edge, the gap rests on our DFT code's correction for that basis, and may be off by a few tenths of an eV. But its accuracy isn't established for Ti, where the error may be larger."]}}, {"method": "r²SCAN with independent particles and G₀W₀'s gap, at 589 nm", "program": "our DFT code", "structure_from": "r²SCAN", "calculation": "an absorption spectrum", "qualified_as": {"refractive index": "a mean over directions", "birefringence": "in size"}, "notes": ["A shift to G₀W₀'s gap, with no excitons to draw the absorption back down, tends to make the index and its dispersion too low, most where the gap is wide."], "values": {"refractive index": 1.81, "birefringence": 0.0785}, "vCPU_hours": 1.0, "longest_run": "Our DFT code, r²SCAN single point with independent-particle optics (18 atoms, 90 k-points, 56 empty bands, k·p interpolation between the k-points): 9.4 min on 4 vCPUs (Intel Xeon)", "time_is_shared_with": ["r²SCAN with independent particles and G₀W₀'s gap", "r²SCAN with independent particles and G₀W₀'s gap, at long wavelengths"], "notes_on_the_results": {"notes": ["The compact d levels of Ti converge very slowly with the basis in GW, so where they form a band edge, the gap rests on our DFT code's correction for that basis, and may be off by a few tenths of an eV. But its accuracy isn't established for Ti, where the error may be larger."]}}, {"method": "r²SCAN with independent particles and G₀W₀'s gap, at long wavelengths", "program": "our DFT code", "structure_from": "r²SCAN", "calculation": "an absorption spectrum", "qualified_as": {"refractive index": "a mean over directions", "birefringence": "in size"}, "notes": ["A shift to G₀W₀'s gap, with no excitons to draw the absorption back down, tends to make the index and its dispersion too low, most where the gap is wide."], "values": {"refractive index": 1.79, "birefringence": 0.0755}, "vCPU_hours": 1.0, "longest_run": "Our DFT code, r²SCAN single point with independent-particle optics (18 atoms, 90 k-points, 56 empty bands, k·p interpolation between the k-points): 9.4 min on 4 vCPUs (Intel Xeon)", "time_is_shared_with": ["r²SCAN with independent particles and G₀W₀'s gap", "r²SCAN with independent particles and G₀W₀'s gap, at 589 nm"], "notes_on_the_results": {"notes": ["The compact d levels of Ti converge very slowly with the basis in GW, so where they form a band edge, the gap rests on our DFT code's correction for that basis, and may be off by a few tenths of an eV. But its accuracy isn't established for Ti, where the error may be larger."]}}]}, "notes_on_the_results": {"notes_on_several_methods": [{"methods": ["LDA", "BLYP", "PBE", "PBEsol in our DFT code, on the structure from PBEsol", "revPBE", "RPBE", "PBE+D3", "r²SCAN in our DFT code, on the structure from r²SCAN", "r²SCAN in VASP 6.6.1, on the structure from r²SCAN", "r²SCAN in our DFT code, on the structure from r²SCAN+rVV10", "r²SCAN in our DFT code, on the structure from r²SCAN+D4", "r²SCAN+D3", "B3LYP", "HSE06 in our DFT code, on the structure from HSE06", "HSE06+D3", "HSEsol", "PBE0", "r²SCAN0", "r²SCANh"], "note": "The static permittivity is too unsure to count as a result."}]}}